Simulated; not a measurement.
{"formula": "GaSe2", "space_group": "P-1", "property": "band gap under pressure", "method": {"name": "r²SCAN+rVV10, from cells of slightly less and more volume with the shape and atoms relaxed, at 0 K", "program": "dft", "known_error": "In our tests of r²SCAN on nine mostly stiff crystals without moments, the gap's dE/d ln V was on average 1.0 eV from the measured one and its dE/dP 7 meV per GPa, though a soft crystal's error per GPa can be many times that."}, "notes": ["Its molecules, chains or layers are only weakly bound to one another, so the modulus, and any slope per GPa, is rough."], "caution": "Some of these results are doubtful; see the notes after them.", "values": {"gap_slope_with_pressure_meV_per_GPa": -35.5, "gap_slope_with_log_volume_eV": 0.86, "least_direct_gap_slope_with_log_volume_eV": null, "hydrostatic_bulk_modulus_GPa": 24.3}, "structure": {"cell": {"a": 3.874, "b": 5.963, "c": 7.444, "alpha": 112.6, "beta": 100.64, "gamma": 91.3}, "sites": [["Ga", "2i", 0.1842, 0.3622, 0.3104], ["Se", "2i", 0.0975, 0.3033, 0.9743], ["Se", "2i", 0.2774, 0.7881, 0.5628]], "relaxed_in": "r²SCAN+rVV10", "starting_structure": "a calculated one from the Alexandria database"}, "ground_state": {"method": "r²SCAN+rVV10", "program": "dft", "energy_above_hull_meV_per_atom": 98, "band_gap_eV": 0.89, "magnetic_order": "none"}, "notes_on_the_results": {"notes": ["With 2% less and more volume (steps of 0.02 in ln V), and the shape and atoms relaxed, the pressure changes by +0.53 and −0.44 GPa, which is a bulk modulus of 24.3 GPa. Each 1% of volume changes a by 0.15%, b by 0.58% and c by 0.19%, and the angles too.", "The r²SCAN+rVV10 gap changes by −13 meV when squeezed and by +21 meV when stretched, so dE/d ln V is 0.86 eV and dE/dP is −35.5 meV per GPa. The two sides differ, so that slope is rough.", "The least direct gap changes by −11 meV when squeezed and by +20 meV when stretched. Those make no single slope. The squeezed side alone gives a dE/d ln V of 0.55 eV and the stretched side 0.99, and neither counts as a result.", "A slope of under 1 eV in the volume is within the method's error, so even its sign is unsure.", "The remaining notes are on the crystal's structure and ground state.", "At its size, the gap in r²SCAN+rVV10 is typically 20 to 40% too narrow, by our tests, and can be under half the real one."]}, "run_times": {"this_property": ["r²SCAN+rVV10 relaxation in a fixed cell, 11 runs (6 atoms, 288 k-points): from 6 s (1 step) to 27 s (5 steps) on 16 vCPUs (AMD EPYC), summing to 3.5 min.", "r²SCAN+rVV10 single point with band energies, 3 runs (6 atoms, 160 k-points): from 7 s (bands at 116 k-points) to 7 s (bands at 71 k-points) on 16 vCPUs (AMD EPYC), summing to 21 s.", "Together these used 61 vCPU-minutes."]}}